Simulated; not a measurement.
{"formula": "YPd3Si2", "space_group": "C2/m", "property": "orbital make-up of the electronic states", "method": {"name": "r²SCAN, with Löwdin's projections of the states", "program": "our DFT code", "known_error": "In our tests on 61 crystals, our DFT code and VASP agreed within 0.05 eV on a centre and 1 point on a share nine times in ten, but another choice of orbitals often changes a share by 10 to 60% of itself, and typically moves a centre by 0.1 eV, or by 0.3 for an early metal's d and 0.7 for a metal's p."}, "notes": ["Our DFT code projects the states on free atoms' orbitals, made orthogonal by Löwdin's method, and our own script averages over energy, so counts and shares are approximate.", "A shell's centre is the mean energy of the middle 80% of its filled states, over all its element's atoms, and its marks are the means around their 10% and 90% points. Its count includes its share of the bonds, so a formally empty shell has one too.", "Energies are from the Fermi level, and states are counted down to −12 eV, or −17 for Y 4d and Si 3p. A shell may have gaps between its marks, so its centre is a mean and needn't be a level. Weight in a distant band can pull a mark far out, and the centre too.", "Densities of states are of both spins, and are converged to about 5%, except beside narrow peaks and in dips. Those at the Fermi level are averaged over about 0.1 eV, so beside a steep edge they take in its tail.", "The rest of the states lies in shells that aren't named, such as most elements' outer s, or in no orbital, as between the atoms. Most metals' empty p shells aren't projected on, so their neighbours' counts and shares take in part of that weight.", "The d shell of Y is wide enough to take in part of the neighbours' states, so its weight in the filled states and at the Fermi level can be too high."], "values": {"filled_shells": {"Y 4d": {"electrons_per_atom": 2.0, "centre_eV": -2.7, "lower_mark_eV": -7.3, "upper_mark_eV": -0.4}, "Pd 4d": {"electrons_per_atom": 9.2, "centre_eV": -3.87, "lower_mark_eV": -5.8, "upper_mark_eV": -2.1}, "Si 3p": {"electrons_per_atom": 2.9, "centre_eV": -3.66, "lower_mark_eV": -6.2, "upper_mark_eV": -0.6}}, "states_at_the_fermi_level_per_eV_per_atom": 0.43, "mean_states_per_eV_per_atom_in_ranges_from_the_fermi_level": {"−1.5 to 0 eV": 0.45, "−0.3 to 0 eV": 0.45, "0 to 0.3 eV": 0.41, "0 to 1.5 eV": 0.35}, "shares_at_the_fermi_level_percent": {"Si 3p": 34, "Pd 4d": 32, "Y 4d": 23, "the rest": 11}, "states_at_the_fermi_level_per_eV_per_atom_of_its_element": {"Y 4d": 0.61, "Pd 4d": 0.28, "Si 3p": 0.45}}, "structure": {"cell": {"a": 16.187, "b": 3.967, "c": 9.836, "beta": 108.56}, "sites": [["Y", "2a", 0, 0, 0], ["Y", "4i", 0.1532, 0, 0.6927], ["Pd", "2d", 0, 0.5, 0.5], ["Pd", "4i", 0.0409, 0, 0.3299], ["Pd", "4i", 0.2208, 0, 0.3917], ["Pd", "4i", 0.3213, 0, 0.0394], ["Pd", "4i", 0.3759, 0, 0.8018], ["Si", "4i", 0.2, 0, 0.132], ["Si", "4i", 0.3636, 0, 0.5518], ["Si", "4i", 0.4636, 0, 0.2214]], "relaxed_in": "r²SCAN", "starting_structure": "a calculated one from the Alexandria database"}, "ground_state": {"method": "r²SCAN", "program": "our DFT code", "energy_above_hull_meV_per_atom": 10, "magnetic_order": "none"}, "notes_on_the_results": {"notes": ["Within 1.5 eV of the Fermi level the density of states, per eV and atom and averaged over about 0.1 eV, is highest (0.49) at −0.85 eV. Within 1.5 eV of the Fermi level it is lowest (0.28) at the upper end of that range."]}, "run_times": {"this_property": ["Our DFT code, r²SCAN single point with density of states (18 atoms, 324 k-points, 2,023-point k-mesh for the density of states): 2.2 min on 16 vCPUs (AMD EPYC)."]}}